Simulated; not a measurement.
{"formula": "Fr3Pu2Cl8", "space_group": "P-1", "property": "band gap", "method": {"name": "HSE06, without phonons or spin–orbit coupling", "program": "dft", "known_error": "We have no test on such magnets, and in our tests on four magnetic dioxides of actinides HSE06 missed the measured gap by 0.3 eV on average."}, "notes": ["Spin–orbit coupling, which is left out, splits a partly filled f shell, and may change this gap markedly.", "Coordinates of k are in the reciprocal axes of the conventional cell.", "The remaining notes are on the crystal's structure and ground state.", "Nearly all the compounds of Fr from which the hull is built are copies of like elements' compounds, so a missing competing phase is likelier than usual.", "A partly filled 5f shell has several states in r²SCAN, and a calculation can end in one that is up to 0.1 eV per atom above the lowest, with another gap and another ranking of the magnetic orders.", "r²SCAN puts the filled 5f levels of plutonium too high and the empty ones too low, so the real gap may be much wider than r²SCAN's, as it was by 1.5 to 2 eV in our tests of three dioxides.", "r²SCAN+rVV10 can choose the wrong magnetic order, or give one to a crystal that really has none."], "caution": "The crystal's structure or ground state is in some doubt; see the notes after the results.", "values": {"band_gap_eV": 0.58, "gap_type": "direct", "valence_top_at": "zone-boundary point k = (0.5, −0.5, 0)", "conduction_bottom_at": "zone-boundary point k = (0.5, −0.5, 0)", "least_direct_gap_eV": 0.58, "band_gap_with_spin_orbit_eV": null}, "structure": {"cell": {"a": 7.174, "b": 7.288, "c": 10.239, "alpha": 113.41, "beta": 90.37, "gamma": 105.54}, "sites": [["Fr", "1a", 0, 0, 0], ["Fr", "2i", 0.3953, 0.7555, 0.1755], ["Pu", "2i", 0.2539, 0.494, 0.6118], ["Cl", "2i", 0.0257, 0.7605, 0.6317], ["Cl", "2i", 0.1101, 0.352, 0.8164], ["Cl", "2i", 0.4937, 0.2441, 0.4976], ["Cl", "2i", 0.5294, 0.7533, 0.8481]], "relaxed_in": "r²SCAN+rVV10", "starting_structure": "a guess, made by putting other elements into another crystal's structure, with its cell estimated from like compounds, by learned potentials and a fit to DFT's volumes"}, "ground_state": {"method": "r²SCAN+rVV10", "program": "dft", "energy_above_hull_meV_per_atom": 33, "band_gap_eV": 0.23, "band_gap_with_spin_orbit_eV": 0.22, "magnetic_order": "ferromagnetic", "kind_of_order_is_decided_in_this_method": false}, "notes_on_the_results": {"notes": ["Both edges belong to the majority spin.", "The conduction bands are as low at the zone-boundary point k = (0.5, 0, 0), to within 0.01 eV.", "HSE06 with spin–orbit coupling isn't set up here for magnets. The change that the coupling makes in r²SCAN+rVV10 would leave a gap of 0.57 eV, but what it does to this partly filled shell there needn't hold in HSE06.", "The remaining notes are on the crystal's structure and ground state.", "The crystal's relaxation moved far from the starting structure.", "The ground state's moments on plutonium are the spins alone, without the orbital moments that spin–orbit coupling brings. The real moments on plutonium, and their order, may be quite different, or they may vanish.", "The magnetic order is undecided, since the lowest states are too close to rank with confidence."]}, "run_times": {"this_property": ["HSE06 single point with band energies, 3 runs (13 atoms, 18 k-points, spin-polarised): from 12 min (bands at 6 k-points) to 17 min (bands at 7 k-points) on 32 vCPUs (Intel Xeon), summing to 43 min.", "PBEsol+U single point, 2 runs (13 atoms, 8 k-points, spin-polarised): 24 to 83 s each on 4 vCPUs (Intel Xeon).", "PBEsol+U search for the lowest filling of the orbitals (13 atoms, 8 k-points, spin-polarised, light settings): 1.9 min on 4 vCPUs (Intel Xeon).", "Together these used 23 vCPU-hours."]}}